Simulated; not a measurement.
{"formula": "SrCaPd2As2", "space_group": "P-3m1", "property": "optical response and colour of a metal", "method": {"name": "r²SCAN", "program": "dft", "known_error": "In our tests on 21 metals, its reflectance near 633 nm missed the measured one by 4 percentage points in the median, but by 19 to 28 in copper, TiN and AuAl₂, and in an earlier test by 38 in VN."}, "notes": ["The spectrum is that of independent particles, without local fields or spin–orbit coupling. The free electrons' damping isn't calculated, but taken as 0.1 eV. The transitions between bands are smeared by 0.1 eV, and their lifetimes, which would smooth peaks and dips, are left out.", "A reflectance is a flat surface's at normal incidence, and the colour is that of its mirror reflection in daylight. They and ε are means over polarisations. The film is free-standing and has that mean ε, and the sunlight is AM1.5G. The sphere is far smaller than the wavelength, and a value for a range is a mean over photon energy. The dip is the lowest clear local minimum from 390 to 750 nm, and its place is only rough.", "The lowest plasmon is taken as the first energy at which ε₁ rises through zero with an ε₂ under 2, or under 5 if that zero is sharp. The strongest peak of energy loss can lie far higher."], "values": {"unscreened_plasma_energy_of_free_electrons_eV": 4.79, "least_unscreened_plasma_energy_over_polarisations_eV": 1.19, "polarisation_of_plasmon_and_onset": "across c", "lowest_plasmon_eV": 3.42, "interband_onset_eV": null, "width_of_clear_window_above_plasmon_eV": 0.0, "reflectance_percent": {"450 nm": 39, "550 nm": 45, "633 nm": 37, "650 nm": 34}, "permittivity_at_633_nm": {"ε1": 5.1, "ε2": 8.9}, "dip_in_reflectance": {"wavelength_nm": 660, "reflectance_percent": 32}, "interband_ε2": {"0.5 eV": 2.1, "0.75 eV": 8.4, "1 eV": 21, "1.25 eV": 4.1, "1.5 eV": 2.0, "2 eV": 9.7, "3 eV": 7.0, "5 eV": 6.0}, "colour_CIELAB": {"L*": 71, "a*": -4, "b*": 5, "C*": 6}, "sunlight_absorbed_by_an_opaque_piece_percent": 49, "daylight_through_a_10_nm_film_percent": 44, "width_of_hyperbolic_range_eV": 0.67, "absorption_of_a_small_sphere_in_water_um2_per_um3": {"400 to 700 nm": 26, "700 to 1350 nm": 8.2}, "mean_interband_ε2_from_800_to_2500_nm": 8.4}, "structure": {"cell": {"a": 4.254, "c": 8.629}, "sites": [["Sr", "1a", 0, 0, 0], ["Ca", "1b", 0, 0, 0.5], ["Pd", "2d", "1/3", "2/3", 0.2626], ["As", "2d", "1/3", "2/3", 0.7404]], "relaxed_in": "r²SCAN", "starting_structure": "a calculated one from the Alexandria database"}, "ground_state": {"method": "r²SCAN", "program": "dft", "energy_above_hull_meV_per_atom": 6, "magnetic_order": "none"}, "notes_on_the_results": {"notes": ["The free electrons' plasma energy is 4.79 eV (5.8 across c and 1.2 along c). The plasmon is given for light polarised across c, where the crystal conducts best. That polarisation's ε₁ first rises through zero at 1.85 eV, but with an ε₂ of 5.1 that is too damped to count as a plasmon. The lowest zero that is sharp, or has little loss, is the plasmon at 3.42 eV. By axis, the lowest plasmons are: 3.42 eV (a zero at 1.85 eV is too damped) across c and 0.54 eV along c.", "Up to 8 eV, the mean ε₂ of the transitions between bands has local peaks of 22 at 1.0 eV, 10 at 2.1 eV and 7.3 at 4.1 eV. For light polarised across c, the ε₂ of the transitions between bands is already over 1 at 0.3 eV, the lowest energy that is looked at, so no onset is given. It is over 1 at the plasmon, so no clear window, in which it would stay under 1, opens there.", "Between 0.5 and 5 eV, a small sphere of it in water absorbs with its most prominent peak at 3.20 eV, where its cross-section for each volume is 62 μm² per μm³ and ε is −2.0 + 3.6i for the polarisation that absorbs most. The sphere's plasmon needs ε₁ near −3.5 and a small ε₂.", "From 1.02 eV to 1.69 eV the crystal is hyperbolic: ε₁ is negative for one polarisation and positive for another, and in both larger in size than ε₂. The loss matters least at 1.32 eV, where ε is −19 + 5.7i across c and 10 + 0.64i along c. Its lower end is set by the negative ε₁, and just beyond it ε is −32 + 33i across c. Its upper end is set by the negative ε₁, and just beyond it ε is −4.0 + 4.1i across c. The next widest such range is from 0.58 to 0.78 eV."]}, "run_times": {"this_property": ["r²SCAN single point with independent-particle optics (6 atoms, 500 k-points, 103 bands, k·p interpolation between the k-points): 61 s on 4 vCPUs (AMD EPYC)."]}}